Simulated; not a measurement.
{"formula": "CoNi2Pt", "space_group": "I4/mmm", "property": "electric field gradients and quadrupole couplings", "method": {"name": "r²SCAN", "program": "our DFT code", "known_error": "These runs use our DFT code's usual PAW data, as the ground state did."}, "notes": ["The gradients are for atoms at rest. Vzz is the tensor's principal value of largest size. A coupling is the size of eQVzz/h, for the isotope's tabulated quadrupole moment Q (Stone, IAEA, INDC(NDS)-0833, 2021).", "Spin–orbit coupling is left out, which can move the gradients at and beside Pt. In our tests it moved some heavy elements' by next to nothing, and Bi's in Bi₂Se₃ by over half.", "We haven't compared a gradient at Pt with measurement, so the known error doesn't cover it.", "The gradients are those of the magnetic state, whose order, uneven filling of the orbitals or slight distortion can give a site a gradient or an asymmetry that the structure's symmetry forbids. Where it makes a site's atoms differ, the largest is given. An NQR line leaves out the hyperfine field of that order, which would split it.", "The remaining notes are on the crystal's structure and ground state.", "r²SCAN puts the magnetic metals Cr, Fe and Co too low in energy beside many of their compounds, so one that has been made can seem unstable, most of all where that element is among its competing phases.", "r²SCAN can give a metal moments that are too large, or that the real one lacks, and can choose the wrong order."], "caution": "Some of these results are doubtful; see the notes after them.", "structure": {"cell": {"a": 3.62, "c": 7.29}, "sites": [["Co", "2a", 0, 0, 0], ["Ni", "4d", 0, 0.5, 0.25], ["Pt", "2b", 0, 0, 0.5]], "relaxed_in": "r²SCAN", "starting_structure": "a calculated one from the Alexandria database"}, "values": {"sites": {"Co": {"Vzz_1e21_V_per_m2": 0.56, "asymmetry": 0.0, "isotope": "59Co", "quadrupole_coupling_size_MHz": 5.7, "highest_NQR_line_MHz": 1.22}, "Ni": {"Vzz_1e21_V_per_m2": -2.51, "asymmetry": 0.0, "isotope": "61Ni", "quadrupole_coupling_size_MHz": 9.85, "highest_NQR_line_MHz": 4.92}, "Pt": {"Vzz_1e21_V_per_m2": -1.6, "asymmetry": 0.0, "Vzz_axis": "along c"}}}, "ground_state": {"method": "r²SCAN", "program": "our DFT code", "energy_above_hull_meV_per_atom": 34, "magnetic_order": "ferromagnetic"}, "notes_on_the_results": {"notes": ["By Löwdin's projections in our DFT code, Pt's d orbitals hold 9.06 electrons, and dxy + dx²−y² − (dxz + dyz)/2 − dz² is −0.01, with z along the axis of Vzz. These counts move charge from anions to cations, so they compare only between sites with like neighbours, and to about 0.03 electron. A positive imbalance makes Vzz more positive, but uneven p orbitals, which aren't counted, often outweigh it.", "The gradient at Pt is what is left of large parts that cancel.", "The gradient at Ni is less sure than the known error says. In our repeats of gradients over 0.3 × 10²¹ V/m² that passed our other checks, our DFT code's and VASP's sizes differed by over a quarter at 17 of 48 sites of Ni, against 4% of the sites of most other elements.", "At Co and Ni, a coarser mesh of k-points may change the gradient by up to a quarter, or by 0.04 × 10²¹ V/m² where it is small.", "The remaining notes are on the crystal's structure and ground state.", "Another structure of this formula, one from Alexandria in space group I-4m2, lies 16 meV per atom below the crystal."]}, "run_times": {"this_property": ["Our DFT code, r²SCAN single point with electric field gradients (4 atoms, 21,296 k-points, spin-polarised): 66 s on 16 vCPUs (Intel Xeon).", "Our DFT code, r²SCAN single point with electric field gradients on a coarser k-mesh as a check (4 atoms, 8,192 k-points, spin-polarised): 1.9 min on 4 vCPUs (Intel Xeon).", "Our DFT code, r²SCAN single point (4 atoms, 4,500 k-points, spin-polarised): 1.9 min on 4 vCPUs (Intel Xeon).", "Together these used 33 vCPU-minutes."]}}